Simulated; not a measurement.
{"formula": "InP", "space_group": "P6_3mc", "property": "point defect", "of": {"defect": "In on P's site"}, "method": {"name": "HSE06 supercell at one k-point, with the atoms held where r²SCAN+rVV10 left them after a search in PBEsol, and corrected for its size, with a higher spin's energy counted from its closed shell's by a second code", "program": "VASP 6.6.1, with our DFT code for the band gap and the permittivities, our DFT code for the energy of a higher spin against its closed shell, and pydefect 0.10.1 for the correction", "known_error": "This sort of defect wasn't checked systematically, but donors' levels deeper than 0.1 eV were 0.3 eV from measured ones on average, and anion vacancies' 0.5 eV. None of those checks against measurement had a state whose energy was counted from its closed shell's by a second code, as one is here."}, "notes": ["Charges from +4 to −2 were calculated, in a supercell of 48 atoms whose images lie 10.8 Å apart. There, at one mean-value k-point, away from Γ, VASP relaxed 23 defect structures with PBEsol, and then, with r²SCAN+rVV10, the best at each charge that the defect held. A relaxation stops, often at its first step in the second functional, once it is predicted to gain under 4 meV more in the first or 8 meV in the second, and that gain is counted. One that runs out of steps may have up to 50 meV left. The size correction (after Kumagai and Oba) uses a static permittivity of 11.8 to 12.5 by axis.", "The remaining notes are on the crystal's structure and ground state.", "The gap in r²SCAN+rVV10 is typically 20 to 30% too narrow, by our tests."], "caution": "Some of these results are doubtful; see the notes after them.", "values": {"host_band_gap_eV": 1.48, "stable_charges": [2, 1, 0, -1, -2], "transition_levels": [{"charges": "+2/+1", "above_valence_band_eV": 0.23, "below_conduction_band_eV": 1.25}, {"charges": "+1/0", "above_valence_band_eV": 0.56, "below_conduction_band_eV": 0.92}, {"charges": "0/-1", "above_valence_band_eV": 0.94, "below_conduction_band_eV": 0.54}, {"charges": "-1/-2", "above_valence_band_eV": 1.37, "below_conduction_band_eV": 0.1}]}, "structure": {"cell": {"a": 4.155, "c": 6.82}, "sites": [["In", "2b", "1/3", "2/3", 0], ["P", "2b", "1/3", "2/3", 0.3745]], "relaxed_in": "r²SCAN+rVV10", "starting_structure": "a calculated one from the Open Quantum Materials Database"}, "ground_state": {"method": "r²SCAN+rVV10", "program": "our DFT code", "energy_above_hull_meV_per_atom": 0, "magnetic_order": "none"}, "notes_on_the_results": {"notes": ["VASP then ran HSE06 on seven of the defect's structures and on the perfect cell, with the atoms held. Those are the states that were stable in r²SCAN or might become so, and the hybrid hasn't tested any other charge. The valence-band top is the perfect cell's highest level, moved by r²SCAN's step from its k-point to the true top, and the gap of 1.5 eV is HSE06's by our DFT code.", "As the Fermi level rises through the gap, the defect's charge goes from +2 to +1, then 0, then −1, then −2. (+2/+1) lies 0.23 eV above the valence-band top and 1.25 eV below the conduction-band bottom. (+1/0) lies 0.56 eV above the valence-band top and 0.92 eV below the conduction-band bottom. (0/−1) lies 0.94 eV above the valence-band top and 0.54 eV below the conduction-band bottom. (−1/−2) lies 1.37 eV above the valence-band top and 0.10 eV below the conduction-band bottom.", "Counting from the valence-band top, the study from r²SCAN+rVV10's energies, in the same gap, has (+2/+1) at 0.18 eV; (+1/0) at 0.52 eV; (0/−1) at 0.92 eV; (−1/−2) at 1.33 eV.", "At a charge of −2, it has 4 In at 2.65 Å, where P had 4 In at 2.55 Å. At a charge of −1, with one unpaired electron and 52% of the atoms' spin on two In, it has 4 In at 2.64 to 2.74 Å, where P had 4 In at 2.55 Å. At a charge of 0, with two unpaired electrons and 37% of the atoms' spin on two In, it has 4 In at 2.68 to 2.77 Å, where P had 4 In at 2.55 Å. At a charge of +1, with one unpaired electron and 58% of the atoms' spin on three In, it has 4 In at 2.75 to 2.96 Å, where P had 4 In at 2.55 Å. At a charge of +2, with two unpaired electrons, it has 4 In at 2.83 to 3.06 Å, where P had 4 In at 2.55 Å.", "Where a closed shell's last filled and first empty orbitals lay close in energy and were at least partly localised, our DFT code relaxed it in r²SCAN+rVV10 both without spin and as a triplet. For the charge of +2, where they lay 0.48 eV apart, the triplet was then relaxed in VASP too, and there it lies 0.04 eV lower than the closed shell, and so takes its place. So the spin at +2 is unsure in r²SCAN+rVV10. For the charge of 0, where they lay 0.45 eV apart, the triplet was then relaxed in VASP too, and there it lies 0.03 eV lower than the closed shell, and so takes its place. So the spin at 0 is unsure in r²SCAN+rVV10. Our DFT code then ran HSE06 on both spins, each held at its own structure in r²SCAN+rVV10. The higher spin's energy is VASP's for the closed shell plus our DFT code's difference, and its atoms' spins are our DFT code's, by Hirshfeld's partition. In HSE06 the triplet at +2 is 0.06 eV lower than the closed shell, and takes its place. That is too near for HSE06 to settle the spin. In HSE06 the triplet at 0 is 0.02 eV lower than the closed shell, and takes its place. That is too near for HSE06 to settle the spin. No state with opposed spins and no net moment was sought.", "That near the valence-band top, and at so high a charge, (+2/+1) may not lie in the gap at all, given the error of the correction for the cell's size. That near the conduction-band bottom, and at so high a charge, (−1/−2) may not lie in the gap at all, given the error of the correction for the cell's size.", "Each charge's spin was chosen in PBEsol, unless a triplet was run as above, and at a k-point that splits degenerate levels, so a higher one may be the true one. Only the nearest neighbours are listed, so longer bonds may be left out.", "Another form of this crystal is 5 meV per atom lower, so this one may be unstable to a distortion that this supercell can't hold."]}, "run_times": {"this_property": ["Our DFT code, r²SCAN single point, 2 runs (4 atoms): 5 s (144 k-points) and 6 s (486 k-points) on 4 vCPUs (AMD EPYC).", "Our DFT code, r²SCAN single point with band energies, 3 runs (4 atoms): from 6 s (245 k-points, bands at 4 k-points) to 9 s (144 k-points, bands at 3 k-points) on 4 vCPUs, summing to 23 s.", "Our DFT code, HSE06 single point (4 atoms, 196 k-points): 13 s on 16 vCPUs (AMD EPYC).", "Our DFT code, r²SCAN DFPT Γ-point phonons, permittivity and Born charges with their ground state (4 atoms, 320 k-points, 847-point k-mesh for the density and further k-points of its own for the field's response): 73 s on 4 vCPUs (AMD EPYC).", "pydefect, finite-size charge corrections, 39 runs: 2 to 4 s each on 4 vCPUs, summing to 97 s.", "Our DFT code, r²SCAN+rVV10 relaxation of a supercell's atoms, to compare its spins, 4 runs (48 atoms, 1 k-point): from 29 s (2 steps) to 2.2 min (spin-polarised, 4 steps) on 4 vCPUs (Intel Xeon), summing to 5.3 min.", "Our DFT code, HSE06 single point of a supercell, to compare its spins, 4 runs (48 atoms, 1 k-point): from 71 s to 4.9 min (spin-polarised) on 4 vCPUs (Intel Xeon), summing to 12 min.", "Its runs, timed or not, include those on the perfect crystal, and the semilocal search for the defect's structures."]}}